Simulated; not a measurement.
{"formula": "La3Co3Ga", "space_group": "Cmcm", "property": "orbital make-up of the electronic states", "method": {"name": "r²SCAN, with Löwdin's projections of the states", "program": "our DFT code", "known_error": "In our tests on 61 crystals, our DFT code and VASP agreed within 0.05 eV on a centre and 1 point on a share nine times in ten, but another choice of orbitals often changes a share by 10 to 60% of itself, and typically moves a centre by 0.1 eV, or by 0.3 for an early metal's d and 0.7 for a metal's p."}, "notes": ["Our DFT code projects the states on free atoms' orbitals, made orthogonal by Löwdin's method, and our own script averages over energy, so counts and shares are approximate.", "A shell's centre is the mean energy of the middle 80% of its filled states, over all its element's atoms, and its marks are the means around their 10% and 90% points. Its count includes its share of the bonds, so a formally empty shell has one too.", "Energies are from the Fermi level, and states are counted down to −12 eV, or −17 for La 5d, Ga 4s and Ga 4p. A shell may have gaps between its marks, so its centre is a mean and needn't be a level. Weight in a distant band can pull a mark far out, and the centre too.", "Densities of states are of both spins, and are converged to about 5%, except beside narrow peaks and in dips. Those at the Fermi level are averaged over about 0.1 eV, so beside a steep edge they take in its tail.", "The rest of the states lies in shells that aren't named, such as most elements' outer s, or in no orbital, as between the atoms. Most metals' empty p shells aren't projected on, so their neighbours' counts and shares take in part of that weight.", "The d shell of La is wide enough to take in part of the neighbours' states, so its weight in the filled states and at the Fermi level can be too high.", "The f shell of La is empty in the free atom, so its count is mixed in from other states, and its weight in the filled states and at the Fermi level depends much on the projection.", "The remaining notes are on the crystal's structure and ground state.", "r²SCAN puts the magnetic metals Cr, Fe and Co too low in energy beside many of their compounds, so one that has been made can seem unstable, most of all where that element is among its competing phases.", "r²SCAN can give a metal moments that are too large, or that the real one lacks, and can choose the wrong order."], "caution": "The crystal's structure or ground state is in some doubt; see the notes after the results.", "values": {"filled_shells": {"La 5d": {"electrons_per_atom": 2.3, "centre_eV": -1.86, "lower_mark_eV": -4.5, "upper_mark_eV": -0.4}, "La 4f": {"electrons_per_atom": 0.2, "centre_eV": -1.35, "lower_mark_eV": -3.1, "upper_mark_eV": -0.3}, "Co 3d": {"electrons_per_atom": 7.8, "centre_eV": -2.14, "lower_mark_eV": -3.5, "upper_mark_eV": -0.8}, "Ga 4s": {"electrons_per_atom": 1.2, "centre_eV": -6.68, "lower_mark_eV": -7.5, "upper_mark_eV": -3.1}, "Ga 4p": {"electrons_per_atom": 2.4, "centre_eV": -2.29, "lower_mark_eV": -4.4, "upper_mark_eV": -0.5}}, "states_at_the_fermi_level_per_eV_per_atom": 0.61, "mean_states_per_eV_per_atom_in_ranges_from_the_fermi_level": {"−1.5 to 0 eV": 1.1, "−0.3 to 0 eV": 0.61, "0 to 0.3 eV": 0.73, "0 to 1.5 eV": 1.18}, "shares_at_the_fermi_level_percent": {"La 5d": 37, "Co 3d": 33, "Ga 4p": 12, "La 4f": 5, "Ga 4s": 1, "the rest": 12}, "states_at_the_fermi_level_per_eV_per_atom_of_its_element": {"La 5d": 0.53, "La 4f": 0.075, "Co 3d": 0.47, "Ga 4s": 0.029, "Ga 4p": 0.5}}, "structure": {"cell": {"a": 4.348, "b": 10.949, "c": 12.861}, "sites": [["La", "4c", 0, -0.027, 0.25], ["La", "8f", 0, 0.2618, 0.1067], ["Co", "4c", 0, 0.6431, 0.25], ["Co", "8f", 0, 0.439, 0.5833], ["Ga", "4a", 0, 0, 0]], "relaxed_in": "r²SCAN", "starting_structure": "a calculated one from the Alexandria database"}, "ground_state": {"method": "r²SCAN", "program": "our DFT code", "energy_above_hull_meV_per_atom": 87, "magnetic_order": "antiferromagnetic"}, "notes_on_the_results": {"notes": ["Within 1.5 eV of the Fermi level the density of states, per eV and atom and averaged over about 0.1 eV, is highest (1.64) at +1.00 eV. Within 1.5 eV of the Fermi level it is lowest (0.60) at −0.05 eV.", "The remaining notes are on the crystal's structure and ground state.", "The crystal's relaxation moved far from the starting structure."]}, "run_times": {"this_property": ["Our DFT code, r²SCAN single point with density of states (28 atoms, 96 k-points, 450-point k-mesh for the density of states, spin-polarised): 7.7 min on 16 vCPUs (AMD EPYC)."]}}